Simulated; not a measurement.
{"formula": "RbTi2Br9", "space_group": "P2/c", "property": "point defect", "of": {"defect": "interstitial H"}, "method": {"name": "DD-RSH-CAM supercell at one k-point, with the atoms held where r²SCAN+rVV10 left them after a search in PBEsol, and corrected for its size", "program": "Our DFT code for the hybrid's energies, with VASP 6.6.1 for the search and the defect's orbitals, our DFT code for the band gap and the permittivities, and pydefect 0.10.1 for the correction", "known_error": "This sort of defect wasn't checked systematically, but donors' levels deeper than 0.1 eV were 0.4 eV from measured ones on average, and anion vacancies' 0.2 eV. Those checks against measurement, and any on this hybrid's levels in the notes, took its energies from VASP, and weren't repeated with our DFT code's, which are used here."}, "notes": ["Charges from +1 to −1 were calculated, in a supercell of 48 atoms whose images lie 11.6 Å apart. There, at one mean-value k-point, away from Γ, VASP relaxed 13 defect structures with PBEsol, and then, with r²SCAN+rVV10, the best at each charge that the defect held. A relaxation stops, often at its first step in the second functional, once it is predicted to gain under 4 meV more in the first or 8 meV in the second, and that gain is counted. One that runs out of steps may have up to 50 meV left. The size correction (after Kumagai and Oba) uses a static permittivity of 6.6 to 10.7 by axis.", "Each charge's spin was chosen at a k-point that splits degenerate levels, and in PBEsol unless another came close there, so a higher one may be the true one. Only its likeliest places were calculated, so a lower one may have been missed. Only the nearest neighbours are listed, so longer bonds may be left out.", "The remaining notes are on the crystal's structure and ground state.", "The gap of a halide in r²SCAN+rVV10 is typically 25 to 35% too narrow, by our tests."], "caution": "Some of these results are doubtful; see the notes after them.", "structure": {"cell": {"a": 9.571, "b": 6.518, "c": 12.564, "beta": 113.09}, "sites": [["Rb", "2e", 0, 0.0856, 0.25], ["Ti", "4g", 0.3233, 0.245, 0.6321], ["Br", "2f", 0.5, 0.4571, 0.25], ["Br", "4g", 0.1067, 0.3985, 0.6534], ["Br", "4g", 0.2036, 0.0782, 0.0553], ["Br", "4g", 0.2944, 0.4022, 0.4541], ["Br", "4g", 0.4112, 0.0904, 0.8443]], "relaxed_in": "r²SCAN+rVV10", "starting_structure": "a guess, made by putting other elements into another crystal's structure, and relaxing or resizing it with learned potentials"}, "values": {"host_band_gap_eV": 3.9, "stable_charges": [1, 0, -1], "transition_levels": [{"charges": "+1/0", "above_valence_band_eV": 1.84, "below_conduction_band_eV": 2.05}, {"charges": "0/-1", "above_valence_band_eV": 2.34, "below_conduction_band_eV": 1.56}]}, "ground_state": {"method": "r²SCAN+rVV10", "program": "our DFT code", "energy_above_hull_meV_per_atom": 5, "magnetic_order": "none"}, "notes_on_the_results": {"notes": ["VASP then ran DD-RSH-CAM on three of the defect's structures and on the perfect cell, with the atoms held. Those are the states that were stable in r²SCAN or might become so, and the hybrid hasn't tested any other charge. The valence-band top is the perfect cell's highest level, moved by r²SCAN's step from its k-point to the true top, and the gap of 3.9 eV is DD-RSH-CAM's by our DFT code. DD-RSH-CAM's share of exact exchange falls from 100% at short range to 23% at long range, which is the inverse of the crystal's electronic permittivity, and is half way between at 0.4 Å. Where a band edge is made of d levels whose shell isn't full, DD-RSH-CAM's gap can be far too wide: by 1 to 3 eV in the monoxides from MnO to NiO (Liu et al., 2020, J. Phys.: Condens. Matter 32, 015502). In our tests it is 0.7 eV too wide in TiO₂, whose shell is empty, and in LiCoO₂, whose cobalt has no moment, it is 6.5 eV where HSE06 gives 4.2. Our DFT code then ran each of VASP's DD-RSH-CAM supercells again, with its own PAW files, starting from VASP's spins, and sought no other spin. The hybrid's energies and forces, the potentials for its size corrections and the perfect cell's levels are all our DFT code's. VASP's runs give only the shapes and heights of the defect's orbitals, which decide whether a state counts, and the atoms' shares of the spin.", "As the Fermi level rises through the gap, the defect's charge goes from +1 to 0, then −1. (+1/0) lies 1.84 eV above the valence-band top and 2.05 eV below the conduction-band bottom. (0/−1) lies 2.34 eV above the valence-band top and 1.56 eV below the conduction-band bottom.", "Counting from the valence-band top, the study from r²SCAN+rVV10's energies, in HSE06's gap of 2.7 eV, has (+1/0) at 1.87 eV; (0/−1) at 2.11 eV. That puts (+1/0) 0.83 eV and (0/−1) 0.58 eV below HSE06's conduction-band bottom.", "At a charge of +1, it has 2 Br at 1.62 to 1.86 Å. At a charge of 0, with one unpaired electron and 97% of the atoms' spin on one Ti, it has 2 Br at 1.67 to 1.75 Å. At a charge of −1, with two unpaired electrons and 97% of the atoms' spin on two Ti, it has 2 Br at 1.67 to 1.72 Å.", "At a charge of −1, DD-RSH-CAM leaves a force of 1.1 eV/Å, net of any in the perfect cell, on an atom, so that state might gain up to some tenths of an eV by relaxing."]}, "run_times": {"this_property": ["Our DFT code, r²SCAN DFPT permittivity and Born charges with their ground state (24 atoms, 24 k-points, further k-points of its own for the field's response): 59 s on 16 vCPUs (Intel Xeon).", "Our DFT code, RPA@r²SCAN dielectric matrix at one q-point with its ground state (24 atoms, 2 k-points, 3,008 empty bands, 100 eV screening cutoff): 8.1 min on 16 vCPUs (Intel Xeon).", "Our DFT code, DD-RSH-CAM single point (24 atoms, 12 k-points): 3.7 min on 32 vCPUs (Intel Xeon).", "Our DFT code, DD-RSH-CAM's screened stand-in single point with band energies (24 atoms, 12 k-points, bands at 3 k-points): 3.7 min on 32 vCPUs (Intel Xeon).", "Our DFT code, r²SCAN single point (24 atoms, 12 k-points): 10 s on 4 vCPUs (Intel Xeon).", "Our DFT code, r²SCAN single point (24 atoms, 60 k-points): 14 s on 16 vCPUs (Intel Xeon).", "Our DFT code, r²SCAN single point with band energies, 4 runs (24 atoms): from 10 s (45 k-points, bands at 4 k-points) to 16 s (12 k-points, bands at 55 k-points) on 16 vCPUs, summing to 54 s.", "Our DFT code, HSE06 single point with band energies (24 atoms, 12 k-points, bands at 3 k-points): 2.4 min on 32 vCPUs (Intel Xeon).", "Our DFT code, r²SCAN DFPT Γ-point phonons, permittivity and Born charges with their ground state (24 atoms, 24 k-points, further k-points of its own for the field's response): 94 s on 16 vCPUs (AMD EPYC).", "pydefect, finite-size charge corrections, 17 runs: 2 to 3 s each on 4 vCPUs, summing to 40 s.", "Our DFT code, DD-RSH-CAM single point of a supercell, 4 runs (1 k-point): from 2.9 min (49 atoms) to 27 min (49 atoms, spin-polarised) on 4 vCPUs (Intel Xeon), summing to 45 min.", "Its runs, timed or not, include those on the perfect crystal, and the semilocal search for the defect's structures."]}}